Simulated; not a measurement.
{"formula": "Ga2SnGeS6", "space_group": "Fdd2", "property": "relaxed structure and ground state", "method": {"name": "SCAN", "program": "VASP 6.6.1", "in_general": "The crystal is relaxed with density functional theory in VASP, a plane-wave PAW code, using SCAN, a meta-GGA functional, with spin. DFT starts from a learned potential's guess (PET-MAD or PET-OMat) where that lies near the starting structure, and from the starting structure too where the guess goes far. A few collinear magnetic orders are tried wherever a moment survives, and the relaxation keeps the starting symmetry unless such an order lowers it. All this is at 0 K, for perfectly ordered crystals, without zero-point energy, spin–orbit coupling, a Hubbard U or long-range dispersion forces. VASP gives the energies, forces and stresses, and our own optimiser moves the atoms and the cell, with the stress corrected for the finite cutoff."}, "structure": {"cell": {"a": 7.219, "b": 45.584, "c": 11.797}, "sites": [["Ga", "16b", 0.0063, 0.1843, 0], ["Ga", "16b", 0.0273, 0.1333, 0.2293], ["Sn", "16b", 0.0429, 0.3257, 0.0919], ["Ge", "8a", 0, 0, 0.3116], ["Ge", "8a", 0, 0, 0.8023], ["S", "16b", -0.0009, 0.0397, 0.2042], ["S", "16b", 0.0116, 0.3697, 0.9212], ["S", "16b", -0.0063, 0.1445, 0.8937], ["S", "16b", 0.007, 0.2543, 0.1745], ["S", "16b", 0.0142, 0.0391, 0.6874], ["S", "16b", 0.0942, 0.1802, 0.1827]], "relaxed_in": "SCAN", "starting_structure": "a calculated one from the Materials Project", "before_relaxation": {"space_group": "Fdd2", "cell": {"a": 7.259, "b": 45.747, "c": 12.06}, "sites": [["Ga", "16b", 0.0099, 0.183, 0], ["Ga", "16b", 0.0344, 0.1339, 0.2278], ["Sn", "16b", 0.0325, 0.3236, 0.0823], ["Ge", "8a", 0, 0, 0.3041], ["Ge", "8a", 0, 0, 0.7956], ["S", "16b", 0.0023, 0.0402, 0.2004], ["S", "16b", 0.0024, 0.3684, 0.9187], ["S", "16b", 0.0046, 0.1435, 0.8942], ["S", "16b", 0.0065, 0.2548, 0.1655], ["S", "16b", 0.0135, 0.0392, 0.6837], ["S", "16b", 0.0911, 0.1813, 0.1804]]}}, "values": {"volume_Å3_per_atom": 24.26, "density_g_per_cm3": 3.58, "formation_energy_eV_per_atom": -0.558, "band_gap_eV": 1.38, "least_direct_gap_eV": 1.38, "magnetic_order": "none"}, "notes_on_the_results": {"notes": ["Relaxed Ga₂SnGeS₆: space group Fdd2, 40 atoms in the primitive cell, 24.26 Å³ per atom, 3.58 g/cm³", "Neighbours: Ga1 and Ga2 have 4 S at 2.21 to 2.34 Å [GaS₄ tetrahedron, angles 97 to 120°]. Sn has 6 S at 2.84 to 3.41 Å [1 more S at 3.55 Å]. Ge1 and Ge2 have 4 S at 2.21 to 2.29 Å [GeS₄ tetrahedron, angles 102 to 119°]. S1 and S5 have 1 Ge at 2.21 to 2.24 Å, 1 Ga at 2.27 to 2.34 Å (Ge–S–Ga 101 to 107°) and 1 Sn at 2.84 to 3.13 Å. S2 has 2 Ga at 2.28 and 2.29 Å (102° apart) and 2 Sn at 2.85 and 3.34 Å. S3 has 2 Ga at 2.21 and 2.25 Å (104° apart). S4 has 2 Ge at 2.28 and 2.29 Å (104° apart). S6 has 2 Ga at 2.25 and 2.26 Å (104° apart) and 1 Sn at 2.84 Å. The shortest Ga–Sn distance is 3.46 Å, Ga–Ga 3.51 Å, Ga–Ge 3.53 Å, Ge–Ge 3.61 Å and Sn–Ge 3.79 Å.", "DFT ends in this structure both from the starting structure and from a learned potential's guess.", "Formation energy: −0.558 eV per atom, from α-Ga (space group Cmce), grey Sn (space group Fd-3m), Ge (space group Fd-3m) and orthorhombic S₈ (space group Fddd).", "Magnetism: no moments survive from a start with parallel spins.", "Band gap (SCAN): 1.38 eV, direct, at Γ."]}, "run_times": {"this_calculation": ["The learned potential PET-MAD, first guess at the structure, which DFT may not use (40 atoms): 12 s on 4 vCPUs (Intel Xeon).", "VASP, SCAN single point, 3 runs (40 atoms): from 35 min (9 k-points, spin-polarised, light settings) to 43 min (21 k-points) on 16 vCPUs, summing to 1.9 h.", "The learned potential PET-OMat, finite-difference Hessian to precondition DFT's relaxation, 2 runs (40 atoms): 15 to 16 s each on 4 vCPUs (AMD EPYC).", "VASP, SCAN relaxation, 2 runs (40 atoms, 9 k-points): 61 min (5 steps) and 98 min (7 steps) on 16 vCPUs.", "VASP, SCAN single point with band energies (40 atoms, 15 k-points, bands at 51 k-points): 84 min on 16 vCPUs (AMD EPYC).", "Together these used 96 vCPU-hours."]}}